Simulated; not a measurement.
{"formula": "TlHoS2", "space_group": "R-3m", "property": "electronic permittivity and Born charges", "method": {"name": "HSE06 perturbation theory, with the ions held, on the structure from r²SCAN+rVV10", "program": "our DFT code", "known_error": "In our tests of HSE06 on 19 crystals without moments, the electronic permittivity was typically 2% from the measured one, and at worst 35% too low, but no tested crystal had 4f in the core."}, "notes": ["The indices and the reflectance, at normal incidence, hold well below the gap and above the vibrations, and the polarisability is by Clausius and Mossotti's relation. A single permittivity is a mean over directions, and the single index and the reflectance follow from the mean electronic permittivity. The principal indices are listed lowest first, and the birefringence is their spread.", "Tensors have x along a and y in the plane of a and b, and a Born tensor is that of the atom at its site's listed position, with a row for each direction of the field.", "The structure's stability wasn't tested in HSE06.", "The values leave out spin–orbit coupling.", "The remaining notes are on the crystal's structure and ground state.", "Ho is calculated as trivalent, with its 4f electrons held in the core, so their moment and levels are left out. Its PAW file is pslibrary's, regenerated with an added f projector that was set by agreement with VASP.", "The gap in r²SCAN+rVV10 is typically 20 to 30% too narrow, by our tests.", "With spin–orbit coupling a gap in r²SCAN+rVV10 is usually too narrow, so it needn't be nearer the real one than the gap without.", "The ground state's values with spin–orbit coupling are our DFT code's without it, plus the changes that VASP finds in r²SCAN, since our DFT code can't add it with our PAW files that hold 4f electrons in the core."], "caution": "Some of these results are doubtful; see the notes after them.", "structure": {"cell": {"a": 3.963, "c": 22.383}, "sites": [["Tl", "3a", 0, 0, 0], ["Ho", "3b", 0, 0, 0.5], ["S", "6c", 0, 0, 0.233]], "relaxed_in": "r²SCAN+rVV10", "starting_structure": "a calculated one from the Materials Project"}, "values": {"electronic_permittivity": 6.41, "refractive_index": 2.53, "principal_refractive_indices": [2.49, 2.49, 2.616], "birefringence": 0.126, "reflectance_below_the_gap": 0.188, "electronic_polarisability_Å3_per_formula_unit": 15.6, "electronic_permittivity_tensor": [[6.2, 0, 0], [0, 6.2, 0], [0, 0, 6.84]], "born_charges_e": [{"site": "Tl", "mean": 2.14, "tensor": [[1.66, 0, 0], [0, 1.66, 0], [0, 0, 3.11]]}, {"site": "Ho", "mean": 3.73, "tensor": [[4.14, 0, 0], [0, 4.14, 0], [0, 0, 2.91]]}, {"site": "S", "mean": -2.94, "tensor": [[-2.9, 0, 0], [0, -2.9, 0], [0, 0, -3.01]]}]}, "ground_state": {"method": "r²SCAN+rVV10", "program": "our DFT code", "energy_above_hull_meV_per_atom": 0, "magnetic_order_without_4f_moments": "none"}, "notes_on_the_results": {"notes": ["The field's k-mesh was a little too coarse. So HSE06's response is corrected by two thirds of the change that r²SCAN shows from that mesh to a converged one, since HSE06's electronic permittivity changed by about that share in our tests. Uncorrected, the mean electronic permittivity is 6.21.", "The remaining notes are on the crystal's structure and ground state.", "The ground state's band edges weren't searched for again with spin–orbit coupling, so its gap with that may be too wide."]}, "run_times": {"this_property": ["Our DFT code, HSE06 single point (4 atoms, 49 k-points): 16 s on 16 vCPUs (AMD EPYC).", "Our DFT code, HSE06 DFPT permittivity and Born charges with their ground state (4 atoms, 49 k-points): 1.7 min on 16 vCPUs (AMD EPYC).", "Our DFT code, r²SCAN DFPT permittivity and Born charges with their ground state, 2 runs (4 atoms): 30 s (49 k-points) and 2.9 min (196 k-points, 256-point k-mesh for the field's response in a reduced basis, 2,160-point k-mesh for the sum of the electric susceptibility) on 4 vCPUs (AMD EPYC).", "Together these used 46 vCPU-minutes."]}}